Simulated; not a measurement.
{"formula": "SrEuZnTe3", "space_group": "Cmcm", "property": "magnetic ground state among collinear orders", "method": {"name": "r²SCAN+rVV10", "program": "dft", "known_error": "On compounds whose moments are Eu's in our tests, it told rightly whether a magnet has a net moment or is an antiferromagnet in 40 of 65, gave a net moment to 25 of the 51 antiferromagnets, and gave moments to all 6 that have no magnetic order. Its competing phases and elements may have used any of our builds. Put on one zero, their energies agreed within 0.13 meV per atom in nine of ten, but about one magnetic run in fifty ended in another state."}, "notes": ["The moments are spins alone, and a site's is that within a sphere whose radius is about 0.4 of its atom's shortest bond.", "The values with spin–orbit coupling rest on a further run, with no atom moved and the spins started along c. All the others leave it out.", "r²SCAN can make the volume of a compound of divalent Eu 5% too small.", "r²SCAN puts europium's filled 4f states too high, so the real gap may be much wider than r²SCAN's."], "caution": "Some of these results are doubtful; see the notes after them.", "values": {"magnetic_order": "ferromagnetic", "kind_of_order_is_decided_in_this_method": false, "net_moment_μB_per_formula_unit": 7.0, "magnetisation_T": 0.42, "site_moments_μB": {"Eu": 6.89}, "with_spin_orbit": {"sizes_of_spin_moments_μB": {"Eu": 6.86}, "net_spin_moment_μB_per_formula_unit": 6.98}, "without_it_on_the_same_k_points": {"sizes_of_spin_moments_μB": {"Eu": 6.89}, "net_spin_moment_μB_per_formula_unit": 7.0}, "list_of_orders": [{"order": "parallel spins", "energy_meV_per_magnetic_atom": 0}, {"order": "spins opposed in none of the Eu–Eu pairs at 4.43 Å, none at 6.04 Å and all at 7.62 Å", "energy_meV_per_magnetic_atom": 0.2}, {"order": "spins opposed in none of the Eu–Eu pairs at 4.43 Å, all at 6.04 Å and all at 7.62 Å", "energy_meV_per_magnetic_atom": 0.2}, {"order": "spins opposed in none of the Eu–Eu pairs at 4.43 Å, half at 6.04 Å and all at 7.62 Å", "energy_meV_per_magnetic_atom": 0.2}, {"order": "spins opposed in all of the Eu–Eu pairs at 4.43 Å, none at 6.04 Å and half at 7.62 Å", "energy_meV_per_magnetic_atom": 4.4}]}, "structure": {"cell": {"a": 4.427, "b": 14.588, "c": 12.082}, "sites": [["Sr", "4c", 0, 0.2461, 0.25], ["Eu", "4a", 0, 0, 0], ["Zn", "4c", 0, 0.5352, 0.25], ["Te", "4c", 0, 0.9221, 0.25], ["Te", "8f", 0, 0.3528, 0.5779]], "relaxed_in": "r²SCAN+rVV10", "starting_structure": "a calculated one from the Open Quantum Materials Database"}, "ground_state": {"method": "r²SCAN+rVV10", "program": "dft", "energy_above_hull_meV_per_atom": 71}, "notes_on_the_results": {"notes": ["By their coarse meshes of k-points, the list's energies can be several meV off.", "The magnetic order is undecided, since the lowest states are too close to rank with confidence. One of them has opposed spins and no net moment, and the values are for another.", "This is the lowest state found from nine collinear starts. The list's distances and energies, per Eu, are from rougher runs with fewer k-points, on the structure relaxed from parallel spins. The list leaves out further states, from +0.2 up."]}}